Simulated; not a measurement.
{"formula": "Ca3Cu2Ge3", "space_group": "Cmcm", "property": "optical response and colour of a metal", "method": {"name": "r²SCAN", "program": "dft", "known_error": "In our tests on 21 metals, its reflectance near 633 nm missed the measured one by 4 percentage points in the median, but by 19 to 28 in copper, TiN and AuAl₂, and in an earlier test by 38 in VN."}, "notes": ["The spectrum is that of independent particles, without local fields or spin–orbit coupling. The free electrons' damping isn't calculated, but taken as 0.1 eV. The transitions between bands are smeared by 0.1 eV, and their lifetimes, which would smooth peaks and dips, are left out.", "A reflectance is a flat surface's at normal incidence, and the colour is that of its mirror reflection in daylight. They and ε are means over polarisations. The film is free-standing and has that mean ε, and the sunlight is AM1.5G. The sphere is far smaller than the wavelength, and a value for a range is a mean over photon energy.", "r²SCAN puts the filled d bands of Cu too high, so any transitions from them begin too low, in a true metal by some tenths of an eV.", "The lowest plasmon is taken as the first energy at which ε₁ rises through zero with an ε₂ under 2, or under 5 if that zero is sharp. The strongest peak of energy loss can lie far higher. Over 8 eV ε₁ often grazes zero, so the plasmon can be many eV wide, and another zero could have counted. Its energy hasn't been tested against measurement."], "structure": {"cell": {"a": 4.313, "b": 10.466, "c": 14.434}, "sites": [["Ca", "4c", 0, 0.1211, 0.25], ["Ca", "8f", 0, 0.4045, 0.11], ["Cu", "8f", 0, 0.2985, 0.5958], ["Ge", "4c", 0, 0.8212, 0.25], ["Ge", "8f", 0, 0.1141, 0.0373]], "relaxed_in": "r²SCAN", "starting_structure": "a calculated one from the Alexandria database"}, "values": {"unscreened_plasma_energy_of_free_electrons_eV": 3.37, "least_unscreened_plasma_energy_over_polarisations_eV": 2.79, "polarisation_of_plasmon_and_onset": "along a", "lowest_plasmon_eV": 13.95, "interband_onset_eV": null, "reflectance_percent": {"450 nm": 50, "550 nm": 46, "633 nm": 47, "650 nm": 46}, "permittivity_at_633_nm": {"ε1": 9.0, "ε2": 19}, "interband_ε2": {"0.5 eV": 26, "0.75 eV": 22, "1 eV": 14, "1.25 eV": 9.2, "1.5 eV": 10, "2 eV": 19, "3 eV": 11, "5 eV": 6.4}, "colour_CIELAB": {"L*": 74, "a*": 2, "b*": -2, "C*": 3}, "sunlight_absorbed_by_an_opaque_piece_percent": 52, "daylight_through_a_10_nm_film_percent": 26, "width_of_hyperbolic_range_eV": 0.0, "absorption_of_a_small_sphere_in_water_um2_per_um3": {"400 to 700 nm": 15, "700 to 1350 nm": 8.0}, "mean_interband_ε2_from_800_to_2500_nm": 15}, "ground_state": {"method": "r²SCAN", "program": "dft", "energy_above_hull_meV_per_atom": 21, "magnetic_order": "none"}, "notes_on_the_results": {"notes": ["The free electrons' plasma energy is 3.37 eV (4.2 along a, 2.9 along b and 2.8 along c). The plasmon is given for light polarised along a, where the crystal conducts best. That polarisation's ε₁ first rises through zero at 1.29 eV, but with an ε₂ of 5.9 that is too damped to count as a plasmon. The lowest zero that is sharp, or has little loss, is the plasmon at 13.95 eV.", "Up to 8 eV, the mean ε₂ of the transitions between bands has a local peak of 19 at 2.0 eV. For light polarised along a, the ε₂ of the transitions between bands is already over 1 at 0.3 eV, the lowest energy that is looked at, so no onset is given. A clear window, in which it stays under 1 just above the plasmon, is looked for only where the plasmon lies under 5 eV.", "At 633 nm, depending on the polarisation, it reflects 43% along a, 49% along b and 51% along c, a contrast of 8 points.", "Between 0.5 and 5 eV, a small sphere of it in water absorbs with its most prominent peak at 1.21 eV, where its cross-section for each volume is 11 μm² per μm³ and ε is −2.8 + 6.2i for the polarisation that absorbs most. By 5 eV that cross-section has risen further, to 77. The sphere's plasmon needs ε₁ near −3.5 and a small ε₂.", "From 2.59 eV to 4.22 eV, ε₁ is negative for one polarisation and positive for another, and that is the widest of several such stretches. But to count as hyperbolic it has to be larger in size than ε₂ in both, and no such range is 0.05 eV wide. Within that stretch it comes nearest at 3.32 eV, where ε is 4.2 + 11i along a, −4.0 + 11i along b and −0.65 + 8.5i along c."]}, "run_times": {"this_property": ["r²SCAN single point with independent-particle optics (16 atoms, 240 k-points, 120-point k-mesh for the optics, 235 bands, k·p interpolation between the k-points): 59 s on 16 vCPUs (AMD EPYC)."]}}